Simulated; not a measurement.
{"material": "amorphous Ga₀.₉Si₀.₁O₁.₅₅ on GaN", "family": "amorphous insulators on GaN and silicon carbide", "design": {"channel": "GaN", "host": "Ga", "guest": "Si", "share": 0.1, "nitrogen": 0}, "what": "one cell of amorphous Ga₀.₉Si₀.₁O₁.₅₅", "formula": "Ga44O76Si5", "method": "Quenched from the melt with the learned potential PET-MAD, which also gave the vibrations, and relaxed with its cell in r²SCAN (our DFT code). The gap with vibrations is from one snapshot, so its difference from the gap at rest is noisy. A gap is at Γ. It passes over one filled level for every 20 anions, and up to as many empty ones that are spread over fewer than ten atoms. The optical permittivity is from r²SCAN in VASP.", "check_against_measurements": {"summary": "Barriers for holes were compared with 18 photoemission values from three groups, mostly of simple oxides on GaN. A change of insulator within one group's values was 0.63 eV off, against 1.03 eV for predicting no change, but among the metal oxides alone it was hardly better than predicting no change. Barriers for electrons failed the same check (1.6 eV off, no better than no change), and oxynitrides, the interface's own dipole and the other properties are unchecked.", "properties": {"barrier for holes": {"bar": "missed, with an error in a change of 0.63 eV, where 0.5 was allowed and predicting no change gives 1.03", "least_change_taken_as_resolved": "0.65 eV"}}, "failed": {"barrier for electrons": "an error in a change of 1.63 eV, against a bar of 0.50 and 1.60 for predicting no change"}}, "known_limit": "Against 12 measured cases on GaN and SiC, ten of this method's conduction edges were within about 0.8 eV, as often high as low. MgO's was about 3 eV too low, and that of an oxide of Al and Ti 1.5 eV too high. So a change in the barrier for electrons between insulators was no better than predicting none.", "caveats": ["By our own rule, a cell is partly crystallised if its cations' strongest Bragg peak is over half a perfect crystal's. Glassy ones have 0.15 to 0.4 of it, and some lie between.", "The hybrid's gaps of these glasses can miss those of real films by about 2 eV either way. Silica's is 9.9 eV against a measured 8.9 (Afanas'ev and Stesmans, 2000), and MgO's barriers on GaN are 2.3 eV for holes and 0.1 for electrons, against a measured 1.2 and 2.8 (Supardan and colleagues, 2019)."], "quench_ps": 14.7, "partly_crystallised": false, "density_g_cm3": 4.766, "optical_permittivity_zz": 3.273, "gap_ev": {"r2scan": 2.772, "hse06": 3.919, "dielectric_dependent_pbe0": 5.218, "dielectric_dependent_pbe0_with_vibrations": 5.059}, "cations": {"Ga": {"anions_around": 4.523, "median_bond_angstrom": 1.886}, "Si": {"anions_around": 4.0, "median_bond_angstrom": 1.634}}, "largest_force_left_ev_angstrom": 0.023, "structure_from_learned_potential": {"lattice_angstrom": [[11.617, 0.0, 0.0], [0.0, 11.617, 0.0], [0.0, 0.0, 11.617]], "sites_fractional": [["O", 0.2371, 0.9239, 0.5612], ["O", 0.1678, 0.1775, 0.7165], ["O", 0.0591, 0.0176, 0.4582], ["O", 0.7242, 0.9719, 0.1877], ["Ga", 0.2749, 0.28, 0.6712], ["Si", 0.0988, 0.9371, 0.5601], ["Ga", 0.3989, 0.6504, 0.0342], ["Ga", 0.4193, 0.148, 0.2714], ["O", 0.3139, 0.3949, 0.0336], ["O", 0.1578, 0.5993, 0.6394], ["Ga", 0.3281, 0.8023, 0.8042], ["Ga", 0.3574, 0.0076, 0.6195], ["Si", 0.6366, 0.8578, 0.2023], ["O", 0.7085, 0.4655, 0.0659], ["O", 0.2274, 0.3634, 0.5426], ["O", 0.4967, 0.5601, 0.1357], ["O", 0.1261, 0.3964, 0.2079], ["Ga", 0.5154, 0.2078, 0.5456], ["Ga", 0.2269, 0.429, 0.9063], ["Ga", 0.853, 0.9769, 0.2852], ["O", 0.335, 0.7247, 0.6473], ["Ga", 0.6031, 0.35, 0.8219], ["Ga", 0.7284, 0.4049, 0.3812], ["Ga", 0.2624, 0.4639, 0.1676], ["O", 0.3634, 0.9187, 0.9787], ["Ga", 0.0951, 0.6427, 0.7811], ["Ga", 0.5854, 0.6703, 0.8175], ["Ga", 0.6533, 0.0704, 0.073], ["O", 0.6988, 0.4766, 0.833], ["O", 0.8813, 0.3908, 0.9332], ["O", 0.0998, 0.5188, 0.8774], ["O", 0.5168, 0.11, 0.0025], ["O", 0.0671, 0.7991, 0.532], ["Ga", 0.0156, 0.4268, 0.3244], ["O", 0.5718, 0.8633, 0.324], ["Si", 0.4137, 0.9163, 0.1082], ["O", 0.484, 0.343, 0.4681], ["O", 0.6756, 0.4831, 0.5124], ["Ga", 0.6781, 0.6462, 0.4747], ["Si", 0.7798, 0.4875, 0.9439], ["O", 0.7447, 0.0009, 0.4198], ["O", 0.9175, 0.8657, 0.8723], ["O", 0.1603, 0.7924, 0.8113], ["Ga", 0.6459, 0.6184, 0.086], ["Ga", 0.7571, 0.141, 0.4939], ["Ga", 0.8407, 0.2179, 0.944], ["Ga", 0.4957, 0.5186, 0.2871], ["O", 0.3994, 0.533, 0.5556], ["Ga", 0.8334, 0.2412, 0.2258], ["O", 0.0059, 0.7149, 0.0759], ["O", 0.6431, 0.1393, 0.5954], ["O", 0.0066, 0.3978, 0.6737], ["O", 0.5, 0.9447, 0.5682], ["O", 0.5563, 0.9075, 0.0955], ["O", 0.5203, 0.5542, 0.7334], ["O", 0.3348, 0.1693, 0.9026], ["O", 0.33, 0.6433, 0.8785], ["O", 0.9592, 0.9576, 0.1473], ["Ga", 0.6024, 0.3481, 0.121], ["O", 0.9123, 0.1237, 0.3027], ["Ga", 0.3597, 0.5668, 0.7181], ["Ga", 0.442, 0.6826, 0.5035], ["Ga", 0.3328, 0.3616, 0.4256], ["O", 0.5302, 0.3266, 0.6865], ["O", 0.3865, 0.7845, 0.1525], ["O", 0.5359, 0.3456, 0.9665], ["O", 0.2967, 0.2298, 0.3361], ["Ga", 0.5361, 0.4526, 0.5908], ["O", 0.9008, 0.1717, 0.56], ["O", 0.1252, 0.305, 0.9169], ["O", 0.6978, 0.7762, 0.7657], ["O", 0.6945, 0.7359, 0.1762], ["O", 0.7976, 0.0287, 0.7327], ["O", 0.3089, 0.7127, 0.4139], ["Ga", 0.21, 0.7242, 0.5414], ["O", 0.8662, 0.3969, 0.2796], ["O", 0.5783, 0.0145, 0.795], ["O", 0.0406, 0.9804, 0.686], ["Ga", 0.1616, 0.2419, 0.2528], ["Ga", 0.5807, 0.8644, 0.6847], ["O", 0.4867, 0.7979, 0.7923], ["O", 0.1608, 0.1394, 0.1422], ["Ga", 0.2706, 0.7294, 0.2525], ["O", 0.0609, 0.5255, 0.432], ["O", 0.5828, 0.7366, 0.5662], ["O", 0.3806, 0.0145, 0.1983], ["O", 0.7069, 0.2234, 0.8329], ["O", 0.3356, 0.9669, 0.7697], ["Ga", 0.0075, 0.3679, 0.8248], ["Ga", 0.9098, 0.768, 0.4651], ["O", 0.7961, 0.6251, 0.9696], ["Ga", 0.8512, 0.7988, 0.7342], ["Ga", 0.0302, 0.0805, 0.0842], ["Ga", 0.0647, 0.9162, 0.8393], ["Ga", 0.9961, 0.1549, 0.4361], ["O", 0.2648, 0.6155, 0.1334], ["O", 0.7557, 0.0601, 0.9503], ["O", 0.7416, 0.2494, 0.3801], ["Ga", 0.5844, 0.9769, 0.4308], ["Ga", 0.0162, 0.8153, 0.1931], ["O", 0.3037, 0.4153, 0.7649], ["O", 0.9456, 0.205, 0.8227], ["Ga", 0.921, 0.7207, 0.9506], ["O", 0.5524, 0.6724, 0.9703], ["O", 0.1467, 0.8123, 0.273], ["O", 0.9109, 0.8349, 0.3217], ["O", 0.8495, 0.8412, 0.5874], ["O", 0.3461, 0.4668, 0.3062], ["Ga", 0.099, 0.4629, 0.5704], ["Ga", 0.9314, 0.1071, 0.7016], ["O", 0.6186, 0.4218, 0.2678], ["O", 0.0674, 0.2781, 0.3792], ["O", 0.7024, 0.2201, 0.1305], ["Ga", 0.4329, 0.0315, 0.8849], ["O", 0.507, 0.1126, 0.398], ["O", 0.9188, 0.1993, 0.0821], ["Ga", 0.1771, 0.1621, 0.8718], ["Ga", 0.4152, 0.2509, 0.0134], ["Si", 0.7005, 0.0799, 0.8174], ["O", 0.9395, 0.6688, 0.7905], ["O", 0.4621, 0.2643, 0.1679], ["O", 0.0948, 0.0389, 0.934], ["O", 0.3737, 0.1653, 0.6065], ["O", 0.8247, 0.641, 0.4345], ["O", 0.5418, 0.6301, 0.3836]]}, "structure_after_r2scan": {"lattice_angstrom": [[11.962, -0.029, 0.047], [-0.029, 11.381, -0.306], [0.047, -0.306, 11.33]], "sites_fractional": [["O", 0.225, 0.9178, 0.5644], ["O", 0.1718, 0.1665, 0.7122], ["O", 0.0618, 0.0222, 0.4525], ["O", 0.727, 0.9701, 0.1868], ["Ga", 0.2627, 0.2808, 0.6633], ["Si", 0.0902, 0.9317, 0.5486], ["Ga", 0.4032, 0.6483, 0.0392], ["Ga", 0.4191, 0.1616, 0.2731], ["O", 0.3156, 0.3973, 0.0334], ["O", 0.1554, 0.6052, 0.636], ["Ga", 0.3287, 0.8078, 0.8187], ["Ga", 0.3461, 0.0105, 0.6169], ["Si", 0.6332, 0.8643, 0.2065], ["O", 0.7099, 0.4669, 0.0623], ["O", 0.2191, 0.3736, 0.5395], ["O", 0.4976, 0.5565, 0.1382], ["O", 0.1372, 0.4049, 0.2209], ["Ga", 0.5115, 0.2118, 0.5439], ["Ga", 0.2259, 0.4301, 0.9086], ["Ga", 0.8536, 0.9593, 0.2881], ["O", 0.337, 0.7257, 0.6561], ["Ga", 0.6116, 0.3466, 0.8212], ["Ga", 0.7476, 0.4399, 0.3764], ["Ga", 0.2709, 0.4679, 0.1758], ["O", 0.3647, 0.914, 0.9771], ["Ga", 0.0974, 0.6437, 0.786], ["Ga", 0.5851, 0.6813, 0.8201], ["Ga", 0.6514, 0.0655, 0.0707], ["O", 0.7077, 0.4723, 0.8263], ["O", 0.8842, 0.3927, 0.9341], ["O", 0.1032, 0.5182, 0.8776], ["O", 0.519, 0.1127, 0.0003], ["O", 0.0624, 0.7902, 0.522], ["Ga", 0.0105, 0.4308, 0.3155], ["O", 0.5673, 0.8743, 0.3289], ["Si", 0.4143, 0.9201, 0.1101], ["O", 0.4881, 0.3483, 0.4661], ["O", 0.6802, 0.4956, 0.529], ["Ga", 0.6907, 0.6568, 0.4923], ["Si", 0.7837, 0.4901, 0.9416], ["O", 0.7515, 0.9951, 0.421], ["O", 0.9135, 0.8612, 0.8609], ["O", 0.1601, 0.7957, 0.8133], ["Ga", 0.6411, 0.6157, 0.0892], ["Ga", 0.7576, 0.1506, 0.4831], ["Ga", 0.8428, 0.2179, 0.944], ["Ga", 0.504, 0.5197, 0.2932], ["O", 0.4014, 0.5313, 0.5571], ["Ga", 0.8307, 0.2386, 0.2281], ["O", 0.0215, 0.7143, 0.0613], ["O", 0.6338, 0.1208, 0.5704], ["O", 0.0084, 0.3923, 0.6705], ["O", 0.4817, 0.9421, 0.5654], ["O", 0.554, 0.9162, 0.0997], ["O", 0.5198, 0.5549, 0.74], ["O", 0.3323, 0.1687, 0.9101], ["O", 0.3308, 0.6463, 0.8843], ["O", 0.9608, 0.9478, 0.15], ["Ga", 0.6079, 0.348, 0.1223], ["O", 0.9044, 0.1181, 0.3041], ["Ga", 0.3638, 0.5671, 0.725], ["Ga", 0.4447, 0.6889, 0.5091], ["Ga", 0.3418, 0.3883, 0.441], ["O", 0.5432, 0.3226, 0.6812], ["O", 0.3923, 0.7892, 0.1582], ["O", 0.5396, 0.3477, 0.9653], ["O", 0.3005, 0.2463, 0.3428], ["Ga", 0.5447, 0.4579, 0.594], ["O", 0.8945, 0.1734, 0.5602], ["O", 0.1258, 0.3045, 0.9161], ["O", 0.6974, 0.7819, 0.7746], ["O", 0.6887, 0.7392, 0.1793], ["O", 0.7902, 0.0188, 0.7177], ["O", 0.3127, 0.7178, 0.4205], ["Ga", 0.2137, 0.7354, 0.5508], ["O", 0.8735, 0.398, 0.2577], ["O", 0.5775, 0.0194, 0.786], ["O", 0.0263, 0.9726, 0.6772], ["Ga", 0.1664, 0.2481, 0.2683], ["Ga", 0.5684, 0.8741, 0.6884], ["O", 0.4857, 0.8061, 0.8028], ["O", 0.1498, 0.1388, 0.1554], ["Ga", 0.2781, 0.7377, 0.2595], ["O", 0.0244, 0.5449, 0.4368], ["O", 0.5824, 0.7446, 0.5787], ["O", 0.373, 0.0267, 0.1942], ["O", 0.7129, 0.2187, 0.8335], ["O", 0.3345, 0.97, 0.7701], ["Ga", 0.0094, 0.3661, 0.8258], ["Ga", 0.9254, 0.6982, 0.4387], ["O", 0.7984, 0.6306, 0.9711], ["Ga", 0.8431, 0.768, 0.7277], ["Ga", 0.0258, 0.0774, 0.09], ["Ga", 0.0562, 0.9144, 0.8324], ["Ga", 0.9906, 0.1578, 0.4344], ["O", 0.2696, 0.6188, 0.1361], ["O", 0.752, 0.0484, 0.9458], ["O", 0.7548, 0.2732, 0.3858], ["Ga", 0.5863, 0.99, 0.4446], ["Ga", 0.0277, 0.8098, 0.1932], ["O", 0.3044, 0.4146, 0.7647], ["O", 0.9461, 0.1997, 0.8213], ["Ga", 0.9208, 0.7231, 0.9497], ["O", 0.5514, 0.6726, 0.975], ["O", 0.1538, 0.8182, 0.2754], ["O", 0.9188, 0.8098, 0.3204], ["O", 0.8293, 0.7377, 0.5675], ["O", 0.354, 0.4806, 0.3128], ["Ga", 0.0904, 0.4691, 0.5679], ["Ga", 0.9211, 0.0992, 0.6955], ["O", 0.6278, 0.428, 0.2703], ["O", 0.0582, 0.2888, 0.3866], ["O", 0.703, 0.2178, 0.129], ["Ga", 0.4315, 0.0339, 0.8861], ["O", 0.508, 0.1189, 0.3912], ["O", 0.9159, 0.1933, 0.0818], ["Ga", 0.1803, 0.1573, 0.8727], ["Ga", 0.418, 0.2601, 0.0137], ["Si", 0.702, 0.0721, 0.8142], ["O", 0.9428, 0.6545, 0.7878], ["O", 0.4654, 0.2764, 0.1707], ["O", 0.0933, 0.0378, 0.9348], ["O", 0.3693, 0.1702, 0.6005], ["O", 0.8007, 0.6017, 0.3817], ["O", 0.5482, 0.6358, 0.3943]]}, "run_times": ["r²SCAN and HSE06 on the channel's crystal in our DFT code (4 atoms): 11 s on 16 vCPUs (Intel Xeon).", "melt, quench and vibrations of the glass with PET-MAD, 6 runs (125 atoms): 2,671 to 3,158 s each on 4 vCPUs (AMD EPYC).", "r²SCAN relaxation of the glass in our DFT code, 6 runs (125 atoms): 157 to 601 s each on 16 vCPUs (AMD EPYC, Intel Xeon).", "levels of the glass in our DFT code, once with HSE06 and twice with dielectric-dependent PBE0, 6 runs (125 atoms): 372 to 672 s each on 16 vCPUs (AMD EPYC).", "melt and quench of the insulator on the channel with PET-MAD, 10 runs (307 atoms): 683 to 2,522 s each on 16 vCPUs (AMD EPYC, Intel Xeon).", "r²SCAN relaxation of the stack in our DFT code, 10 runs (397 atoms): 315 to 1,356 s each on 16 vCPUs (AMD EPYC, Intel Xeon)."]}